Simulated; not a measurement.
{"formula": "IrO2", "space_group": "P4_2/mnm", "property": "optical response and colour of a metal", "method": {"name": "r²SCAN", "program": "dft", "known_error": "In our tests on 21 metals, its reflectance near 633 nm missed the measured one by 4 percentage points in the median, but by 19 to 28 in copper, TiN and AuAl₂, and in an earlier test by 38 in VN."}, "notes": ["The spectrum is that of independent particles, without local fields or spin–orbit coupling. The free electrons' damping isn't calculated, but taken as 0.1 eV. The transitions between bands are smeared by 0.1 eV, and their lifetimes, which would smooth peaks and dips, are left out.", "A reflectance is a flat surface's at normal incidence, and the colour is that of its mirror reflection in daylight. They and ε are means over polarisations. The film is free-standing and has that mean ε, and the sunlight is AM1.5G. The sphere is far smaller than the wavelength, and a value for a range is a mean over photon energy. The dip is the lowest clear local minimum from 390 to 750 nm, and its place is only rough.", "The lowest plasmon is taken as the first energy at which ε₁ rises through zero with an ε₂ under 2, or under 5 if that zero is sharp. The strongest peak of energy loss can lie far higher. Over 8 eV ε₁ often grazes zero, so the plasmon can be many eV wide, and another zero could have counted. Its energy hasn't been tested against measurement."], "structure": {"cell": {"a": 4.487, "c": 3.162}, "sites": [["Ir", "2a", 0, 0, 0], ["O", "4f", 0.3086, 0.3086, 0]], "relaxed_in": "r²SCAN", "starting_structure": "a measured one from the Crystallography Open Database"}, "values": {"unscreened_plasma_energy_of_free_electrons_eV": 3.92, "least_unscreened_plasma_energy_over_polarisations_eV": 3.2, "polarisation_of_plasmon_and_onset": "across c", "lowest_plasmon_eV": 8.73, "interband_onset_eV": null, "reflectance_percent": {"450 nm": 16, "550 nm": 13, "633 nm": 22, "650 nm": 24}, "permittivity_at_633_nm": {"ε1": 0.36, "ε2": 3.2}, "dip_in_reflectance": {"wavelength_nm": 520, "reflectance_percent": 12}, "interband_ε2": {"0.5 eV": 21, "0.75 eV": 14, "1 eV": 6.9, "1.25 eV": 6.8, "1.5 eV": 5.3, "2 eV": 2.9, "3 eV": 1.9, "5 eV": 4.8}, "colour_CIELAB": {"L*": 45, "a*": 15, "b*": -2, "C*": 15}, "sunlight_absorbed_by_an_opaque_piece_percent": 60, "daylight_through_a_10_nm_film_percent": 79, "width_of_hyperbolic_range_eV": 0.0, "absorption_of_a_small_sphere_in_water_um2_per_um3": {"400 to 700 nm": 13, "700 to 1350 nm": 21}, "mean_interband_ε2_from_800_to_2500_nm": 9.9}, "ground_state": {"method": "r²SCAN", "program": "dft", "energy_above_hull_meV_per_atom": 0, "magnetic_order": "none"}, "notes_on_the_results": {"notes": ["The free electrons' plasma energy is 3.92 eV (4.2 across c and 3.2 along c). The plasmon is given for light polarised across c, where the crystal conducts best. That polarisation's ε₁ first rises through zero at 1.79 eV, but with an ε₂ of 2.8 that is too damped to count as a plasmon. With such a loss a zero counts only if its width is under a fifth of its energy, and this one's is 0.66 eV. The lowest zero that is sharp, or has little loss, is the plasmon at 8.73 eV.", "Up to 8 eV, the mean ε₂ of the transitions between bands has local peaks of 21 at 0.5 eV and 6.6 at 3.5 eV. For light polarised across c, the ε₂ of the transitions between bands is already over 1 at 0.3 eV, the lowest energy that is looked at, so no onset is given. A clear window, in which it stays under 1 just above the plasmon, is looked for only where the plasmon lies under 5 eV.", "At 633 nm, by axis, ε is 1.2 + 2.4i across c and −1.3 + 5.0i along c. Depending on the polarisation, it reflects 14% across c and 38% along c, a contrast of 24 points.", "Between 0.5 and 5 eV, a small sphere of it in water absorbs with its most prominent peak at 1.52 eV, where its cross-section for each volume is 30 μm² per μm³ and ε is −2.4 + 4.0i for the polarisation that absorbs most. The sphere's plasmon needs ε₁ near −3.5 and a small ε₂.", "From 1.80 eV to 2.17 eV, ε₁ is negative for one polarisation and positive for another, and that is the widest of several such stretches. But to count as hyperbolic it has to be larger in size than ε₂ in both, and no such range is 0.05 eV wide. Within that stretch it comes nearest at 1.90 eV, where ε is 0.80 + 2.5i across c and −1.6 + 5.5i along c."]}, "run_times": {"this_property": ["r²SCAN single point with independent-particle optics (6 atoms, 882 k-points, 32 empty bands): 7.4 min on 4 vCPUs (AMD EPYC)."]}}